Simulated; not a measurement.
{"formula": "Sr5Nb4O15", "space_group": "P-3c1", "property": "the electronic and static permittivities, Born charges and optical vibrations at Γ", "method": {"name": "the dielectric response, starting from the crystal as relaxed in PBEsol", "program": "our DFT code", "run_in": "PBEsol", "as_run": ["Our DFT code calculated the response to a field and the vibrations at Γ by perturbation theory in PBEsol, for the relaxed crystal."], "by_quantity": ["birefringence: PBEsol, of the electrons alone, at long wavelengths; in size", "refractive index: PBEsol, of the electrons alone, at long wavelengths"], "in_general": "Perturbation theory gives the electronic permittivity and, except in most magnets, the Born charges. Where it can't take the ground state's functional, another stands in. Harmonic vibrations give the ions' part. Against measurements, r²SCAN's electronic permittivity was typically 5% off (HSE06's 2%), at worst 31% high or 66% low, and the top frequency 3%. Across 120 crystals, r²SCAN's static permittivity was typically 4% off below 20, and 21% above. Our DFT code gives the electrons' response and force constants. A repeat uses VASP. Our own scripts take slopes where runs give only forces or Berry phases, impose symmetry and sum rules, find the modes, and apply Gonze and Lee's formulas."}, "notes": ["Our DFT code calculated the response to a field and the vibrations at Γ by perturbation theory in PBEsol, for the relaxed crystal."], "values": {"electronic_permittivity": 4.95, "static_permittivity": 61.9, "refractive_index": 2.224, "birefringence": 0.15, "lowest_optical_vibration_at_Γ_in_cm⁻¹": 41, "highest_vibration_at_Γ_without_the_longitudinal_shift_in_cm⁻¹": 835, "highest_vibration_at_Γ_with_the_longitudinal_shift_in_cm⁻¹": 836}, "structure": {"cell": {"a": 5.643, "c": 22.817}, "sites": [["Sr", "2a", 0, 0, 0.25], ["Sr", "4d", "1/3", "2/3", 0.0295], ["Sr", "4d", "1/3", "2/3", 0.359], ["Nb", "4c", 0, 0, 0.0906], ["Nb", "4d", "1/3", "2/3", 0.1972], ["O", "6f", 0.4545, 0, 0.25], ["O", "12g", 0.1, 0.3336, 0.4446], ["O", "12g", 0.1168, 0.3307, 0.6538]], "relaxed_in": "PBEsol", "starting_structure": "a measured one from the Crystallography Open Database"}, "notes_on_the_results": {"notes": ["Electronic permittivity ε∞, with the ions held: 5.17 in the plane of a and b and 4.51 along c, with a mean of 4.95. Well below the gap and above the vibrations, the mean gives a refractive index of 2.224, and the birefringence is 0.150, with the lower index for a field along c.", "Born charges in e, as means over directions, with their range over an element's sites: Sr +2.39 to +2.99, Nb +5.93 to +7.33, O −2.97 to −2.39.", "Static permittivity, with the ions free and the cell held: 81.3 in the plane of a and b and 22.9 along c, with a mean of 61.9. Of the 56.9 that the ions add to the mean, 19.7 comes from the vibration at 66 cm⁻¹ (kinetic energy 57% O, 31% Sr and 12% Nb), 8.97 from that at 133 cm⁻¹ (61% Sr and 38% O) and 6.24 from that at 50 cm⁻¹ (42% Sr, 36% O and 23% Nb). The polar vibrations' mean frequency, weighted by what each adds and taken over inverse squares, is 81 cm⁻¹.", "Optical vibrations at Γ, without the longitudinal shift, run from 41 to 835 cm⁻¹, and number 141. The lowest one's kinetic energy is 34% Nb, 33% O and 33% Sr, and the highest one's 99% O. With the field that a long polar wave brings, the highest frequency in any direction is 836 cm⁻¹."]}, "run_times": {"this_calculation": ["Our DFT code, PBEsol DFPT Γ-point phonons, permittivity and Born charges with their ground state (48 atoms, 16 k-points, further k-points of its own for the field's response): 2.4 min on 16 vCPUs (AMD EPYC).", "Our DFT code, PBEsol DFPT Γ-point phonons with their ground state (48 atoms, 98 k-points): 8.3 min on 16 vCPUs (Intel Xeon).", "Together these used 2.9 vCPU-hours."]}}